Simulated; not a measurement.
{"title": "A matched pair for the selective deposition of HfO₂: HfCl₄, with BuSH as the inhibitor, on Rh(111) and on SiO₂", "precursor": "HfCl₄ [hafnium tetrachloride]", "inhibitor": "BuSH [butanethiol]", "series": ["Selective deposition: HfCl₄ [hafnium tetrachloride], after BuSH [butanethiol], on two surfaces. The first is each member in turn, and the second is amorphous SiO₂ with 4.1 OH per nm²"], "method": "Plane-wave PAW DFT, on periodic slabs. Learned potentials quenched any glass and proposed the poses and paths, and r²SCAN+rVV10 refined the lowest, so it gives the structures, bond lengths and charges. The other functionals' energies are single points on those structures, with hybrids only where the slab has a gap. A lower pose or path may exist, and only a few sorts of first reaction were searched. On a layer those were up to three sorts at what is left of the surface, and one attack on the inhibitor.", "known_errors": "Such calculations failed our test of whether they predict a measured selectivity. A kinetic rule, which we fixed beforehand, turned their energies into a call of growth on one surface, on the other, or with no selectivity. It was right for 22 of 50 published cases (44%), where always saying “no selectivity” is right for 25. Of the 25 selective cases it got 6 and had 3 backwards, and it called 9 of the other 25 selective. Where all the functionals agreed it was right for 19 of 38. On 24 further cases it got 11, as does that same guess. This tests the slabs, the energies and that rule together, and says nothing of any one energy's accuracy. The simpler comparisons of rates that are given here weren't tested themselves, and neither they nor the methods' agreement should be read as a forecast of whether or where a film grows. Each surface is one small, ideal patch, which is taken to stay as it is. A rate is that of the most reactive site that was found, however scarce, so a face with few such sites can seem as reactive as one with many. Steps, grain boundaries, dirt, later reactions, the precursor's decomposition in the gas and the growth of nuclei are left out, so a ratio of first steps' rates isn't a film's selectivity. This method's transition states missed our check against measurements: r²SCAN+rVV10 put 18 of 19, mostly of small molecules on silicon and metals, lower against the gas than experiments do, and was off by 0.38 eV on average (76% of their mean size, or 3.7 decades in a rate at 250 °C), and rev-vdW-DF2 by 0.30 eV (59%). A second check judged r²SCAN+rVV10's mean errors by pass marks that we fixed beforehand. Its measurements are mostly of small molecules, and its desorptions mostly of weakly bound ones, near 200 K. The 55 free-energy barriers to desorption from metals were 22% off, mostly too high, which passes, but is no better than guessing one value for all (rev-vdW-DF2 was 30% off, mostly too low, and misses). Without Au and Ag r²SCAN+rVV10's error is 32%, which would miss. The 31 on bare oxides and graphite were 18% off, which passes (rev-vdW-DF2 was 29% off, and misses). The 20 prefactors of desorption were 1.5 decades off, mostly too high, which only just passes, but is no better than guessing one value for all. The 16 free-energy barriers to a first reaction on metals were 26% off, mostly too low, which misses (rev-vdW-DF2 was 26% off, mostly too low, and misses). The 14 free-energy barriers to a layer's decomposition on metals were 51% off, mostly too high, which misses, and is no better than guessing one value for all (rev-vdW-DF2 was 50% off, and misses). The worst was four times too high, in a perfect layer that left its fragments no free site, and 3 more layers gave no value. The 10 chances that a precursor reacts at a collision were 4.2 decades off, too high in 8, which misses, and is no better than guessing one value for all (rev-vdW-DF2 was 4.0 decades off, too high in 8, and misses). About half of those references are our estimates from the dose that saturates a face, whereas the calculation is for its best site. The 12 chances that H₂ or CH₄ reacts at a collision with a metal were 1.6 decades off, too high in 12, which passes (rev-vdW-DF2 was 1.0 decades off, too high in 10, and passes). The 43 full layers' densities were 27% off, which misses. On metals the outcome was right for 42 of 43 molecules that react on heating, and 18 of 27 that leave whole, which misses. Another 5 of its slowest cases hadn't ended. No rate was checked for a precursor of Mo, Ru or Hf, on a native oxide, or for any precursor on a layer. The SiO₂ slab isn't in its lowest form. The values here count from the slab as it was prepared, unless they say otherwise.", "definitions": "Energies are electronic ones, in eV, with no zero-point term. A binding energy, a top and a reaction energy count from the surface and the molecule apart, and are negative where they lie lower. A reaction's top is its highest saddle, or what stands in for one, and its products may lie higher still. Its barrier is that top above the whole molecule's bound state, as it's given. No barrier was searched between that state and the gas or a path's start, so the desorption barrier is taken as the binding's size. A reaction's values are those of the site where its path was followed, and its product may lie lower at another. A table of the fastest reaction's rates takes each method's own fastest at each temperature. But on a layer each reaction's way in from the gas was followed too, and gives the top where it's the harder step. A layer's loss counts from the intact layer, with any co-reactant apart. It's that of one of the better-held molecules, so a weaker one may go sooner, and the last ones later. A method that has no value for it is given r²SCAN+rVV10's in the fates. Those and the uptakes are a freshly dosed layer's, before any co-reactant. A star marks what is bound to the surface, and ·H a molecule or ligand that has taken up a hydrogen.", "rates": {"about": "Rates are by transition-state theory, from each named method's energies on r²SCAN+rVV10's structures, with a value for each temperature. The spread is the range of the methods' logarithms. rev-vdW-DF2 and optB88-vdW are close kin, so their agreement shows little. Gases are ideal, with their translation, rigid rotation, symmetry number and spin. Calculated vibrations are r²SCAN+rVV10's harmonic ones, of the whole molecule and of the surface's light atoms that it engages. A small imaginary one counts as real, and any under 50 cm⁻¹ is raised to that. Estimated vibrations come from a rule of ours, which turns a gas's rigid motions into soft vibrations and is fitted to calculated ones, so their prefactors are only typical ones. On 919 calculated states, most of them outside that fit, it misses the free energy's thermal part by 12% on average (about 13-fold in a rate at 280 °C), and by far more with bulky ligands, so it's shifted to match a like calculated state where there is one. Every site is taken to cover 0.2 nm², to match the calculated one, to ignore its neighbours and to trap each molecule that strikes it while it's empty. Desorption follows from that by detailed balance. “At once” marks a constant over kT/h, about 10¹³ s⁻¹, where this theory fails and no spread is given. A reaction's rate is how fast an unreacted site is converted for good, if that were its only reaction. A product can fall back until its by-product leaves, or until a further step uses it up, which is assumed to take a second. Only the time that a site spends unreacted is counted, so a rate can exceed that step's. A layer's group that leaves as a molecule counts as lost only once it's in the gas. An H atom that splits off an arriving molecule on a metal is assumed not to return. The rate includes the wait for a molecule, so it can't exceed the collisions, and methods that all reach that limit may still differ on the barrier. Tunnelling, other conformers and a weakly bound molecule's free gliding are left out, so the spread isn't the whole error. These are single steps on an ideal face, and not rates of growth.", "celsius": [150, 250, 350], "pressures_Pa": {"precursor": 10, "inhibitor": 100}}, "surfaces": {"Rh(111)": {"is": "bare Rh(111)", "note": "In r²SCAN+rVV10 this slab is slightly lower with weak magnetic moments, which are probably an artefact of the functional.", "work_function_eV": {"r²SCAN+rVV10": 5.22}}, "SiO₂": {"is": "amorphous SiO₂ with 4.1 OH per nm²", "note": "This is one patch of 1.5 nm² of one glass, whose sites differ from each other and from other patches'. It has strained small rings, and hollows about 5 Å deep.", "slab's_band_edges_from_the_vacuum_eV": {"r²SCAN+rVV10": {"highest_filled": -8.15, "lowest_empty": -1.93}, "HSE06-D3(BJ)": {"highest_filled": -9.09, "lowest_empty": -1.75}}}}, "precursor_on_the_clean_surfaces": {"Rh(111)": {"cell": "0.99 nm², 64 atoms before the gas, 3×3 k-points and 510 eV", "whole_molecule": {"held_by": "4 bonds between its Hf and the face's Rh and 3 bonds between its Cl and the face's Rh", "shortest_distances_Å": {"its Hf to the face's Rh": 2.47, "its Cl to the face's Rh": 2.41}, "its_most_stretched_bond": "Hf–Cl, by 9%", "bader_charge_of_the_bound_molecule_e": -0.14, "binding_energy_eV": {"r²SCAN+rVV10": -2.68, "rev-vdW-DF2": -2.13, "optB88-vdW": -2.13, "spread": "0.55 eV (21%)"}, "vibrations": "calculated", "desorption": {"log10_prefactor_per_second_at_250_C": 17.1, "log10_rate_constant_per_second": {"r²SCAN+rVV10": [-13.5, -7.7, -3.7], "rev-vdW-DF2": [-7.0, -2.4, 0.7], "optB88-vdW": [-7.1, -2.4, 0.7], "spread": [6.5, 5.3, 4.4]}}}, "fastest_reaction_by_r²SCAN+rVV10_at_250_C": {"equation": "HfCl₄ → HfCl₃* + Cl*", "doubts": ["Some of these results are doubtful; see the notes after them."], "sort": "scission of its Hf–Cl bond", "lengths_at_its_top_Å": {"Hf–Cl, parting": 3.17}, "bader_charge_of_the_gas's_atoms_at_its_end_e": -0.08, "reaction_energy_eV": {"r²SCAN+rVV10": -2.58, "rev-vdW-DF2": -2.04, "optB88-vdW": -1.99, "spread": "0.59 eV (23%)"}, "vibrations": "calculated", "log10_prefactor_per_second_at_250_C": 12.7, "notes_on_the_results": {"doubts": ["By r²SCAN+rVV10 at 250 °C its product mostly falls back, so its rate rests on the assumed further step, and would be higher if that is quicker, as when its parts move apart on the metal or one of them desorbs."]}}}, "SiO₂": {"cell": "1.45 nm², 101 atoms before the gas, 1×1 k-points and 540 eV", "whole_molecule": {"held_by": "2 bonds between its Hf and the face's O and 2 hydrogen bonds between its Cl and the face's H", "shortest_distances_Å": {"its Hf to the face's O": 2.32, "its Cl to the face's H": 2.36}, "its_most_stretched_bond": "Hf–Cl, by 6%", "bader_charge_of_the_bound_molecule_e": -0.04, "binding_energy_eV": {"r²SCAN+rVV10": -1.32, "rev-vdW-DF2": -1.03, "optB88-vdW": -1.28, "HSE06-D3(BJ)": -1.36, "ωB97M-V": -1.44, "spread": "0.41 eV (31%)"}, "vibrations": "calculated", "desorption": {"log10_prefactor_per_second_at_250_C": 17.4, "log10_rate_constant_per_second": {"r²SCAN+rVV10": [3.0, 5.7, 7.6], "rev-vdW-DF2": [6.4, 8.5, 9.9], "optB88-vdW": [3.5, 6.2, 8.0], "HSE06-D3(BJ)": [2.5, 5.4, 7.3], "ωB97M-V": [1.6, 4.6, 6.7], "spread": [4.8, 3.9, 3.2]}}}, "fastest_reaction_by_r²SCAN+rVV10_at_250_C": {"equation": "O–H* + HfCl₄ → O–HfCl₃* + HCl", "sort": "exchange of its Cl with the face's O–H", "lengths_at_its_top_Å": {"O–H, parting": 1.39, "H–Cl, forming": 1.43, "Hf–O, forming": 2.1}, "reaction_energy_with_the_by_product_in_the_gas_eV": {"r²SCAN+rVV10": -0.56, "rev-vdW-DF2": -0.43, "optB88-vdW": -0.59, "HSE06-D3(BJ)": -0.66, "ωB97M-V": -0.67, "spread": "0.24 eV (43%)"}, "desorption_barrier_of_the_by_product_eV": {"r²SCAN+rVV10": 0.5, "rev-vdW-DF2": 0.4, "optB88-vdW": 0.49, "HSE06-D3(BJ)": 0.43, "ωB97M-V": 0.49, "spread": "0.10 eV (20%)"}, "vibrations": "calculated", "log10_prefactor_per_second_at_250_C": 12.5}}}, "inhibitor_on_the_clean_surfaces": {"Rh(111)": {"cell": "0.99 nm², 64 atoms before the gas, 3×3 k-points and 510 eV", "whole_molecule": {"held_by": "2 bonds between its S and the face's Rh", "shortest_distances_Å": {"its S to the face's Rh": 2.24}, "bader_charge_of_the_bound_molecule_e": 0.11, "binding_energy_eV": {"r²SCAN+rVV10": -1.96, "rev-vdW-DF2": -1.65, "optB88-vdW": -1.62, "spread": "0.34 eV (17%)"}, "vibrations": "calculated", "desorption": {"log10_prefactor_per_second_at_250_C": 18.0, "log10_rate_constant_per_second": {"r²SCAN+rVV10": [-4.5, -0.1, 2.8], "rev-vdW-DF2": [-0.8, 2.8, 5.2], "optB88-vdW": [-0.4, 3.1, 5.5], "spread": [4.1, 3.2, 2.7]}}}, "fastest_reaction_by_r²SCAN+rVV10_at_250_C": {"equation": "BuSH → SBu* + H*, by S–H scission", "doubts": ["Some of these results are doubtful; see the notes after them."], "sort": "scission of its S–H bond", "lengths_at_its_top_Å": {"S–H, parting": 1.48}, "bader_charge_of_the_gas's_atoms_at_its_end_e": -0.29, "vibrations": "calculated", "log10_prefactor_per_second_at_250_C": 12.6, "notes_on_the_results": {"doubts": ["Its reaction energy is that of a lower form of the product, to which no way was calculated."]}}, "other_reactions": [{"equation": "BuSH → C₄H₉S* + H*, by C–H scission", "doubts": ["Some of these results are doubtful; see the notes after them."], "notes_on_the_results": {"doubts": ["Another proposed path, which might be lower, came to nothing in DFT.", "Its reaction energy is that of a lower form of the product, to which no way was calculated."]}}]}, "SiO₂": {"cell": "1.45 nm², 101 atoms before the gas, 1×1 k-points and 540 eV", "whole_molecule": {"held_by": "2 hydrogen bonds between its S and the face's H", "shortest_distances_Å": {"its S to the face's H": 2.17}, "bader_charge_of_the_bound_molecule_e": 0.09, "binding_energy_eV": {"r²SCAN+rVV10": -0.94, "rev-vdW-DF2": -0.9, "optB88-vdW": -1.14, "HSE06-D3(BJ)": -1.03, "ωB97M-V": -0.94, "spread": "0.24 eV (26%)"}, "vibrations": "calculated", "desorption": {"log10_prefactor_per_second_at_250_C": 17.4, "log10_rate_constant_per_second": {"r²SCAN+rVV10": [7.6, 9.5, 10.8], "rev-vdW-DF2": [8.1, 9.9, 11.1], "optB88-vdW": [5.2, 7.5, 9.1], "HSE06-D3(BJ)": [6.5, 8.6, 10.0], "ωB97M-V": [7.6, 9.5, 10.8], "spread": [2.9, 2.4, 2.0]}}}, "fastest_reaction_by_r²SCAN+rVV10_at_250_C": {"equation": "OH* + BuSH → SBu* + H₂O", "sort": "condensation of its S–H with the face's O–H group", "lengths_at_its_top_Å": {"S–H, parting": 1.68, "Si–O, parting": 1.74, "H–O, forming": 1.16, "Si–S, forming": 2.47}, "desorption_barrier_of_the_by_product_eV": {"r²SCAN+rVV10": 0.2, "rev-vdW-DF2": 0.06, "optB88-vdW": 0.13, "HSE06-D3(BJ)": 0.06, "ωB97M-V": 0.17, "spread": "0.14 eV (70%)"}, "vibrations": "calculated", "log10_prefactor_per_second_at_250_C": 11.9}, "other_reactions": [{"equation": "BuSH → SBu* + H*, by S–H scission, opening one of the face's Si–O bonds", "notes_on_the_results": {"doubts": ["At 250 °C its product mostly falls back.", "A path with a saddle 0.12 eV lower was passed over, for its poorer product or its other stages."]}}]}}, "inhibitor_layers": {"Rh(111)": {"form": "a layer of C₄H₉S from BuSH, held by S–Rh bonds (BuSH → C₄H₉S* + ½ H₂)", "molecules_in_the_cell": 7, "molecules_per_nm2": 7.0, "height_Å": 8.0, "bonds_to_the_face": {"S–Rh": {"for_each_molecule": 2.9, "mean_Å": 2.4}}, "share_of_the_face_hidden_from_above": 1.0, "widest_opening_from_above_Å": 0.1, "widest_opening_with_one_missing_Å": 2.2, "energy_of_adding_the_first_eV": {"r²SCAN+rVV10": -2.44, "rev-vdW-DF2": -2.2, "optB88-vdW": -2.16, "spread": "0.28 eV (11%)"}, "loss_by_heat": {"equation": "C₄H₉S* → C₄H₉* + S*", "doubts": ["Its top is the highest structure on the lowest way through all that DFT's search calculated, and may be no true saddle.", "Some of these results are doubtful; see the notes after them."], "vibrations": "estimated", "log10_rate_of_crossing_its_top_per_molecule_per_second": {"r²SCAN+rVV10": [-0.4, 2.1, 3.8], "rev-vdW-DF2": [-1.8, 1.0, 2.9], "optB88-vdW": [-1.3, 1.4, 3.2], "spread": [1.4, 0.9]}, "notes_on_the_results": {"doubts": ["An approximate top stands in for its transition state, so its rate is rough. By r²SCAN+rVV10 at 250 °C its product mostly falls back, so its rate of crossing is an upper limit on its decomposing by this path.", "In C₄H₉S* → C₄H₉* + S* nothing was followed to the gas. Its products were reached by no joined path, and may still lie far above their lowest places. So the molecule may decompose nearly as fast as it crosses that top.", "The layer is crowded, in that its weakest molecule gains 1.4 eV less than a lone one in r²SCAN+rVV10. Any one molecule's loss can relieve that, so a fast loss may only thin the layer."]}}}, "SiO₂": {"form": "a layer of C₄H₉S from BuSH, held by S–Si bonds, in place of some of the face's OH (BuSH + OH* → C₄H₉S* + H₂O)", "molecules_in_the_cell": 5, "molecules_per_nm2": 3.4, "height_Å": 3.5, "bonds_to_the_face": {"S–Si": {"for_each_molecule": 1.0, "mean_Å": 2.11}}, "share_of_the_face_hidden_from_above": 0.94, "widest_opening_from_above_Å": 1.6, "widest_opening_with_one_missing_Å": 2.4, "face's_protons_left_in_the_cell": {"O–H": 1}, "energy_of_adding_the_first_eV": {"r²SCAN+rVV10": 0.24, "rev-vdW-DF2": 0.19, "optB88-vdW": 0.06, "HSE06-D3(BJ)": 0.06, "ωB97M-V": 0.2, "spread": "0.18 eV (75%)"}, "notes_on_the_results": {"doubts": ["By r²SCAN+rVV10 this form wouldn't be taken up in 100 s at 100 Pa and then stay for a second, between 100 and 300 °C, so the layer may not form.", "At 200 °C, with the inhibitor at 100 Pa and what it gives off at 0.1 Pa, this layer's free energy is about 1.7 eV a cell above that of the clean face, by r²SCAN+rVV10 and a lone molecule's thermal terms. So it would fill only with more of the inhibitor, or less of that gas."]}}}, "precursor_on_a_full_layer": {"Rh(111)": {"note": "These take the layer as given, though r²SCAN+rVV10 doesn't show it to stay at 250 or 350 °C.", "cell": "0.99 nm², with 162 atoms in the slab and its layer, 2×2 k-points and a cutoff of 510 eV", "whole_molecule": {"held_by": "no bond or hydrogen bond, going by distances", "shortest_distances_Å": {"its Hf to an inhibitor's H": 2.94}, "height_of_its_Hf_above_the_undisturbed_layer's_highest_heavy_atom_Å": 3.7, "bader_charge_of_the_bound_molecule_e": -0.01, "binding_energy_eV": {"r²SCAN+rVV10": -0.31, "rev-vdW-DF2": -0.22, "optB88-vdW": -0.38, "spread": "0.16 eV (52%)"}, "vibrations": "estimated", "desorption": {"log10_rate_constant_per_second": {"r²SCAN+rVV10": ["at once", "at once", "at once"], "rev-vdW-DF2": ["at once", "at once", "at once"], "optB88-vdW": ["at once", "at once", "at once"]}}}}, "SiO₂": "It wasn't calculated, since this layer isn't shown to stay at any of these temperatures, by any of the methods."}, "precursor_on_a_layer_with_one_molecule_missing": {"Rh(111)": {"note": "These take the layer as given, though r²SCAN+rVV10 doesn't show it to stay at 250 or 350 °C.", "cell": "0.99 nm², with 148 atoms in the slab and its layer, 2×2 k-points and a cutoff of 510 eV", "whole_molecule": {"held_by": "no bond or hydrogen bond, going by distances", "shortest_distances_Å": {"its Hf to an inhibitor's H": 2.98}, "height_of_its_Hf_above_the_undisturbed_layer's_highest_heavy_atom_Å": 2.9, "bader_charge_of_the_bound_molecule_e": -0.01, "binding_energy_eV": {"r²SCAN+rVV10": -0.38, "rev-vdW-DF2": -0.34, "optB88-vdW": -0.52, "spread": "0.18 eV (47%)"}, "vibrations": "estimated", "desorption": {"log10_rate_constant_per_second": {"r²SCAN+rVV10": ["at once", "at once", "at once"], "rev-vdW-DF2": ["at once", "at once", "at once"], "optB88-vdW": [11.6, 12.6, "at once"]}}}, "notes_on_the_results": {"doubts": ["The search met a form of the layer that lies 0.25 eV below the one that it was given, and its energies count from that."]}}, "SiO₂": "It wasn't calculated, since this layer isn't shown to stay at any of these temperatures, by any of the methods."}, "comparison": {"about": "These are calculated steps on ideal slabs, and no forecast of whether or where a film grows, even where the methods agree. A rule that we built on such steps called 22 of 50 published cases of selective deposition rightly (44%), where always saying “no selectivity” gets 25. What follows comes from the same states as the rates above. The precursor's uptake is how often an empty site gains it for at least a second. Where the bound molecule stays that long, every collision is assumed to count, less any that a calculated saddle before that state turns back. Otherwise it's the collisions times the chance of its likeliest reaction that leaves its central atom there. It has a range where a product can fall back or carry that atom off, or where the whole molecule, if it ignored its neighbours, would fill most sites but leaves within a second, as the further step that uses that state up takes a second or no time. Where r²SCAN+rVV10 has a by-product leave within that second, its calculated exit is the further step, and gives no range. By our own criterion the inhibitor stays where a lone molecule takes the layer's form within 100 s at 100 Pa, and then can't return to the gas within a second. A form that loses an H to a metal, or an acidic one to a bare metallic nitride's N or a metal's adsorbed O (whose hop to the metal is assumed), stays instead unless it's over 0.2 eV uphill in free energy, with that H adsorbed or gone as H₂ at 0.1 Pa, and always where we lack the H's energy. The layer is then taken to be complete, unless heat removes one of its molecules, or takes one over the top of a scission on a metal (other than a β hydrogen's), within a second, which may only thin it, and the precursor then has no rate. Nor has it where a form that wouldn't last crosses such a top, or loses one of two fragments other than H, sooner than it returns to the gas. Otherwise, where no form stays the surface is taken to be clean, though a few molecules may still break there, and where only another form does, whose layer wasn't calculated, the precursor has no rate. A layer is full by our own cut-off on what a further molecule gains, and a missing molecule's site is as it was before the inhibitor came. Further bonds, cross-links and reactions of a molecule's leftover ligands are left out, and only a few sorts of loss were searched. A form that has given off a by-product is assumed not to return, though on a hydroxylated oxide it might, by taking a neighbouring OH's proton.", "the_inhibitor's_fate": {"Rh(111)": {"r²SCAN+rVV10": ["stays", "may decompose", "thins or decomposes"], "rev-vdW-DF2": ["stays", "may decompose", "may decompose"], "optB88-vdW": ["stays", "may decompose", "thins or decomposes"]}, "SiO₂": {"r²SCAN+rVV10": ["reacts too slowly to stay", "reacts too slowly to stay", "reacts too slowly to stay"], "rev-vdW-DF2": ["reacts too slowly to stay", "reacts too slowly to stay", "reacts too slowly to stay"], "optB88-vdW": ["reacts too slowly to stay", "reacts too slowly to stay", "reacts too slowly to stay"], "HSE06-D3(BJ)": ["reacts too slowly to stay", "reacts too slowly to stay", "reacts too slowly to stay"], "ωB97M-V": ["reacts too slowly to stay", "reacts too slowly to stay", "reacts too slowly to stay"]}}, "log10_of_the_precursor's_uptake_on_Rh(111)_over_that_on_SiO₂": {"without the inhibitor": {"r²SCAN+rVV10": [0.0, 0.0, 0.0], "rev-vdW-DF2": [0.1, 0.4, 0.0], "optB88-vdW": [0.0, 0.0, "-1.3 to 0.1"], "spread": [0.1, 0.4, 1.3]}}, "at_250_C": {"without the inhibitor": "By r²SCAN+rVV10, on Rh(111) the precursor binds by 2.7 eV and stays, and is assumed to be taken up at every collision, which is an upper limit, as any barrier on its way in is left out. On SiO₂ the precursor is taken up by reacting (O–H* + HfCl₄ → O–HfCl₃* + HCl), at about 10^4 s⁻¹. Its calculated uptake is within tenfold on the two by all 3 methods. It's over 1 s⁻¹ on both by all 3 methods."}}, "run_times": {"about": "Measured hours of all the calculations that this pair draws on, most of which other records share. A card is a GPU.", "programs": ["dft", "dft", "PET-MAD-S 1.6.0", "simple-dftd3 1.7"], "r²SCAN+rVV10": {"core_hours": 1575.84}, "rev-vdW-DF2": {"core_hours": 104.9}, "optB88-vdW": {"core_hours": 99.7}, "HSE06-D3(BJ)": {"core_hours": 0.25, "card_hours": 0.11}, "ωB97M-V": {"core_hours": 0.73, "card_hours": 0.2}, "searches, and other runs": {"core_hours": 393.25, "card_hours": 0.17}}}